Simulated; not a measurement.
{"formula": "Ba2Pd4AuSb3", "space_group": "P-4m2", "property": "relaxed structure and formation energy", "method": {"name": "r²SCAN", "program": "dft", "known_error": "On compounds other than oxides and halides in our tests, it missed measured formation enthalpies by 0.06 eV per atom and volumes by 1.6% on average. Its competing phases and elements may have used any of our builds. Put on one zero, their energies agreed within 0.13 meV per atom in nine of ten, but about one magnetic run in fifty ended in another state."}, "notes": ["A learned potential took the relaxation's first steps, and DFT finished it. No distortion of lower symmetry was looked for, except any that an order of spins or orbitals brings, so the crystal may be unstable against one.", "The values with spin–orbit coupling rest on a further run, with no atom moved. All the others leave it out.", "The hull is built from a list of measured and predicted phases of these elements, in the same method. Most of those were relaxed by a learned potential and then loosely by DFT, which in a few left the potential's cell as it was.", "In our tests the cohesive energies of 22 transition metals missed by 0.4 eV per atom on average, and a compound carries its elements' errors in proportion.", "The states at the Fermi level are averaged over about 0.1 eV.", "A label such as Pd1 counts that element's sites, in the structure's order.", "The formation energy is relative to bcc Ba, fcc Pd (ferromagnetic in r²SCAN, unlike the real metal; the moments lower that metal by about 10 meV per Pd atom), fcc Au and rhombohedral Sb.", "Our list of phases has no other structure of this formula, so none was compared."], "structure": {"cell": {"a": 4.751, "c": 10.622}, "sites": [["Ba", "2g", 0, 0.5, 0.2539], ["Pd", "1a", 0, 0, 0], ["Pd", "1b", 0.5, 0.5, 0], ["Pd", "2g", 0, 0.5, 0.6247], ["Au", "1c", 0.5, 0.5, 0.5], ["Sb", "1d", 0, 0, 0.5], ["Sb", "2g", 0, 0.5, 0.877]], "relaxed_in": "r²SCAN", "before_relaxation": {"source": "a calculated one from the Alexandria database", "space_group": "P-4m2", "cell": {"a": 4.771, "c": 10.756}, "sites": [["Ba", "2g", 0, 0.5, 0.2541], ["Pd", "1a", 0, 0, 0], ["Pd", "1b", 0.5, 0.5, 0], ["Pd", "2g", 0, 0.5, 0.6277], ["Au", "1c", 0.5, 0.5, 0.5], ["Sb", "1d", 0, 0, 0.5], ["Sb", "2g", 0, 0.5, 0.8773]]}}, "values": {"formation_energy_eV_per_atom": -0.805, "energy_above_hull_meV_per_atom": 15, "cohesive_energy_eV_per_atom": 3.96, "band_gap_eV": 0.0, "states_at_fermi_level_per_eV_per_atom": 0.46, "unenhanced_sommerfeld_coefficient_mJ_per_K2_per_mol_of_atoms": 1.08, "density_g_per_cm3": 8.75, "volume_Å3_per_atom": 23.97, "magnetic_order": "none", "formation_energy_with_spin_orbit_eV_per_atom": -0.798, "band_gap_with_spin_orbit_eV": 0.0, "states_at_fermi_level_with_spin_orbit_per_eV_per_atom": 0.46, "dimensions_of_bonding": 3, "is_polar": false, "nearest_neighbours_Å": {"Pd–Sb": 2.68, "Pd–Au": 2.72, "Ba–Au": 3.53}, "neighbours": {"Ba": "2 Au at 3.53 Å, 6 Sb (2 at 3.53 and 4 at 3.64 Å) and 8 Pd (4 at 3.59 and 4 at 3.60 Å) [1 more Sb at 4.00 Å]", "Pd1 and Pd2": "4 Sb at 2.71 Å, 4 Pd at 3.36 Å and 4 Ba at 3.59 Å", "Pd3": "3 Sb (1 at 2.68 and 2 at 2.72 Å), 2 Au at 2.72 Å and 4 Ba at 3.60 Å", "Au": "4 Pd at 2.72 Å, 4 Sb at 3.36 Å and 4 Ba at 3.53 Å", "Sb1": "4 Pd at 2.72 Å, 4 Au at 3.36 Å and 4 Ba at 3.53 Å", "Sb2": "5 Pd (1 at 2.68 and 4 at 2.71 Å) and 4 Ba at 3.64 Å [1 more Ba at 4.00 Å]"}, "lowest_mixture_of_other_formulas": [{"formula": "BaPd5Sb3", "space_group": "Cmcm", "share_of_atoms": 0.45, "formation_energy_eV_per_atom": -0.693, "structure_is_from": "Alexandria"}, {"formula": "BaAuSb", "space_group": "P6_3/mmc", "share_of_atoms": 0.3, "formation_energy_eV_per_atom": -1.077, "structure_is_from": "the Materials Project"}, {"formula": "BaPd3Sb", "space_group": "I4_1md", "share_of_atoms": 0.25, "formation_energy_eV_per_atom": -0.74, "structure_is_by_analogy": true}], "energy_above_that_mixture_meV_per_atom": 15}, "notes_on_the_results": {"notes": ["The relaxed crystal is itself among the listed phases, one from Alexandria.", "No lower state came from starting with parallel or opposed spins."]}, "run_times": {"relaxation_and_ground_state": ["The learned potential PET-MAD, first guess at the structure, which DFT may not use (10 atoms): 15 s on 4 vCPUs (Intel Xeon).", "r²SCAN single point, 8 runs: from 13 s (10 atoms, 128 k-points, light settings) to 53 s (20 atoms, 64 k-points, spin-polarised, light settings) on 4 vCPUs (AMD EPYC), summing to 3.3 min.", "r²SCAN single point (20 atoms, 64 k-points, spin-polarised, light settings): 23 s on 16 vCPUs (AMD EPYC).", "r²SCAN relaxation (10 atoms, 192 k-points, 3 steps): 7 s on 16 vCPUs (AMD EPYC).", "r²SCAN single point with band energies (10 atoms, 192 k-points, bands at 121 k-points): 18 s on 16 vCPUs (AMD EPYC).", "r²SCAN single point with density of states (10 atoms, 72 k-points, 576-point k-mesh for the density of states): 30 s on 4 vCPUs (AMD EPYC).", "r²SCAN+SOC single point with density of states (10 atoms, 72 k-points, 576-point k-mesh for the density of states): 32 s on 16 vCPUs (AMD EPYC).", "Together these used 38 vCPU-minutes."]}}